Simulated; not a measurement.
{"formula": "La3Ru2Cu", "space_group": "P4/mmm", "property": "Mössbauer parameters", "of": {"nucleus": "99Ru"}, "method": {"name": "r²SCAN", "program": "dft", "known_error": "In our tests its isomer shifts missed 11 measured ones by 0.06 mm/s on average, of a range of 1.9."}, "notes": ["The parameters are for atoms at rest. Velocities are for the γ ray of 89.4 keV. The coupling is eQVzz, for the excited level's tabulated quadrupole moment Q of +231 mb (Stone, IAEA, INDC(NDS)-0833, 2021).", "The isomer shift is against Ru metal, from the density at the nucleus by a straight line that is fitted to the measured shifts of 11 sites. Four of those are complex ions, which we calculated in salts of our own choice. We haven't compared this nucleus's calculated couplings with measured ones."], "caution": "Some of these results are doubtful; see the notes after them.", "structure": {"cell": {"a": 3.517, "c": 11.171}, "sites": [["La", "1a", 0, 0, 0], ["La", "2g", 0, 0, 0.3212], ["Ru", "2h", 0.5, 0.5, 0.1691], ["Cu", "1d", 0.5, 0.5, 0.5]], "relaxed_in": "r²SCAN", "starting_structure": "a calculated one from the Alexandria database"}, "values": {"sites": {"Ru": {"isomer_shift_mm_per_s": -0.03, "quadrupole_coupling_mm_per_s": 0.19, "Vzz_1e21_V_per_m2": 2.45, "asymmetry": 0, "Vzz_axis": "along c"}}}, "ground_state": {"method": "r²SCAN", "program": "dft", "energy_above_hull_meV_per_atom": 108, "magnetic_order": "none"}, "notes_on_the_results": {"notes": ["At Ru, a coarser mesh of k-points changes the quadrupole coupling by 0.02 mm/s.", "By Löwdin's projections, Ru's d orbitals hold 7.47 electrons, and dxy + dx²−y² − (dxz + dyz)/2 − dz² is −0.09, with z along the axis of Vzz. These counts move charge from anions to cations, so they compare only between sites with like neighbours, and to about 0.03 electron. A positive imbalance makes Vzz more positive, but uneven p orbitals, which aren't counted, often outweigh it."]}, "run_times": {"this_property": ["r²SCAN single point with electric field gradients (6 atoms, 2,890 k-points): 15 s on 16 vCPUs (AMD EPYC).", "r²SCAN single point with electric field gradients (6 atoms, 1,296 k-points): 30 s on 4 vCPUs (AMD EPYC).", "r²SCAN single point (6 atoms, 588 k-points): 19 s on 4 vCPUs (AMD EPYC).", "Together these used 7.3 vCPU-minutes."]}}